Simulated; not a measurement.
{"formula": "La2ZnPdO6", "space_group": "R-3", "property": "band gap", "method": {"name": "HSE06, without phonons or spin–orbit coupling, but for the values that name the coupling", "program": "dft", "known_error": "We have no test on such crystals, and in our tests on nine compounds of Pd, Pt or Ir without moments, none an oxide, fluoride or chloride, HSE06 missed the measured gap by 0.3 eV on average, either way."}, "notes": ["If this gap lies between the filled and the empty d levels of Pd, excitations within that shell can absorb light far below it.", "Coordinates of k are in the reciprocal axes of the conventional cell."], "structure": {"cell": {"a": 5.671, "c": 13.312}, "sites": [["La", "6c", 0, 0, 0.2508], ["Zn", "3a", 0, 0, 0], ["Pd", "3b", 0, 0, 0.5], ["O", "18f", 0.006, 0.4252, 0.2501]], "relaxed_in": "r²SCAN", "starting_structure": "a calculated one from the Alexandria database"}, "values": {"band_gap_eV": 3.05, "gap_type": "direct", "valence_top_at": "zone-boundary point k = (0, 0.5, 1)", "conduction_bottom_at": "zone-boundary point k = (0, 0.5, 1)", "least_direct_gap_eV": 3.05, "band_gap_with_spin_orbit_eV": 3.05}, "ground_state": {"method": "r²SCAN", "program": "dft", "energy_above_hull_meV_per_atom": 9, "band_gap_eV": 1.8, "magnetic_order": "none"}, "notes_on_the_results": {"notes": ["Spin–orbit coupling doesn't change the gap in r²SCAN on this structure, and so is taken not to change HSE06's.", "The remaining notes are on the crystal's structure and ground state.", "The crystal lies 9 meV per atom above another structure of this formula, one from Alexandria in space group P2_1/c."]}, "run_times": {"this_property": ["HSE06 single point (10 atoms, 4×4×4 k-mesh): 9 s on 16 vCPUs (AMD EPYC).", "r²SCAN+SOC single point with band energies (10 atoms, 4×4×4 k-mesh, with a search for the band edges over many further k-points): 7 s on 16 vCPUs (AMD EPYC).", "Together these used 4.3 vCPU-minutes.", "Of these, the runs added for a study of the band edges with spin–orbit coupling (methods run: r²SCAN+SOC) used 1.9 vCPU-minutes.", "A calculation may also rest on runs that weren't added for it."]}}